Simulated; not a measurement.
{"formula": "PbAl2Sb2O7", "space_group": "R32", "property": "refractive index and optical absorption", "method": {"name": "r²SCAN with spin–orbit coupling, by independent particles, with the shift that would give HSE06's gap without the coupling, and without excitons, local fields or phonons", "program": "dft", "known_error": "In our tests it missed 15 measured gaps of compounds of Tl, Pb or Bi by 0.4 eV on average, mostly too low, and eight refractive indices were 4% too high."}, "notes": ["Each transition is smeared by 0.1 eV, which limits how well an onset is placed.", "The onsets share the error of HSE06's gap. In our tests on 31 oxides and halides of Zn, Cd, Ga, In, Ge, Sn or Sb, HSE06's gap was nearly always narrower than the measured one, by 0.55 eV on average.", "The remaining notes are on the crystal's structure and ground state.", "The gap in r²SCAN is typically 20 to 30% too narrow, by our tests.", "With spin–orbit coupling a gap in r²SCAN is usually too narrow, so it needn't be nearer the real one than the gap without."], "structure": {"cell": {"a": 5.39, "c": 23.319}, "sites": [["Pb", "3a", 0, 0, 0], ["Al", "6c", 0, 0, 0.4262], ["Sb", "6c", 0, 0, 0.2213], ["O", "3b", 0, 0, 0.5], ["O", "18f", -0.0004, 0.6092, 0.0674]], "relaxed_in": "r²SCAN", "starting_structure": "a calculated one, made by putting other elements into a structure from the Materials Project or the Crystallography Open Database and relaxing it with the learned potential PET-OMat"}, "values": {"refractive_index_at_long_wavelengths": 1.96, "electronic_permittivity": 3.84, "refractive_index_at_589_nm": 2.02, "refractive_index_at_589_nm_by_polarisation": {"across c": 2.05, "along c": 1.97}, "birefringence_at_long_wavelengths": 0.073, "birefringence_at_589_nm": 0.083, "abbe_number": 21, "onset_of_direct_absorption_at_1_per_μm_eV": 4.32, "onset_above_band_gap_eV": 0.62, "onset_of_direct_absorption_at_10_per_μm_eV": 4.5, "direct_absorption_at_589_nm_per_μm": 0, "efficiency_of_an_ideal_solar_cell_0.5_μm_thick_by_direct_absorption_percent": 0.0}, "ground_state": {"method": "r²SCAN", "program": "dft", "energy_above_hull_meV_per_atom": 48, "magnetic_order": "none"}, "notes_on_the_results": {"notes": ["Every transition is moved up by 0.73 eV, which without the coupling would make the least direct gap 4.62 eV, as in HSE06. The coupling narrows r²SCAN's least direct gap by 0.40 eV, to 3.48 eV, which the shift makes 4.21 eV. It narrows r²SCAN's band gap by 0.10 eV, and the same change turns the 3.80 eV in HSE06 into 3.70 eV.", "Some polarisation reaches 1 per μm at 4.21 eV, and at 4.36 eV all of them do, a spread of 0.15 eV. By axis, it is first reached at 4.36 eV across c and 4.21 eV along c.", "Up to 11 eV, the mean ε₂, smoothed by 0.1 eV, has peaks of 4.4 at 5.2 eV and 4.3 at 6.5 eV.", "Without the coupling, by the same functional and shift, absorption would reach 1 per μm at 4.62 eV, which is 0.82 eV above its band gap of 3.80 eV; the index at 589 nm would be 2.00; the Abbe number would be 22.5; a film's efficiency would be 0.0%."]}, "run_times": {"this_property": ["r²SCAN single point, 2 runs (12 atoms): 11 s (49 k-points) and 24 s (196 k-points) on 4 vCPUs (Intel Xeon).", "HSE06 single point with band energies (12 atoms, 36 k-points, bands at 5 k-points): 19 s on 16 vCPUs (AMD EPYC).", "r²SCAN+SOC single point with band energies (12 atoms, 49 k-points, with a search for the band edges over many further k-points): 7 s on 16 vCPUs (AMD EPYC).", "r²SCAN+SOC single point with independent-particle optics (12 atoms, 108 k-points, 6,912-point k-mesh for the optics, 174 bands): 4.2 min on 16 vCPUs (AMD EPYC).", "r²SCAN single point with independent-particle optics (12 atoms, 108 k-points, 6,912-point k-mesh for the optics, 87 bands): 46 s on 16 vCPUs (AMD EPYC).", "r²SCAN single point with independent-particle optics (12 atoms, 108 k-points, 87 bands, k·p interpolation between the k-points): 62 s on 4 vCPUs (Intel Xeon).", "Together these used 92 vCPU-minutes."]}}